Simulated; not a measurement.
{"formula": "NdCuOTe", "space_group": "P4/nmm", "property": "orbital make-up of the electronic states", "method": {"name": "r²SCAN, with Löwdin's projections of the states", "program": "our DFT code", "known_error": "In our tests on 61 crystals, our DFT code and VASP agreed within 0.05 eV on a centre and 1 point on a share nine times in ten, but another choice of orbitals often changes a share by 10 to 60% of itself, and typically moves a centre by 0.1 eV, or by 0.3 for an early metal's d and 0.7 for a metal's p."}, "notes": ["Our DFT code projects the states on free atoms' orbitals, made orthogonal by Löwdin's method, and our own script averages over energy, so counts and shares are approximate.", "A shell's centre is the mean energy of the middle 80% of its filled states, over all its element's atoms, and its marks are the means around their 10% and 90% points. Its count includes its share of the bonds, so a formally empty shell has one too.", "What a shell has below the lowest energy that is counted, as in the 2s bands of N, O and F, is left out, so its count can be short.", "Energies are from the valence-band top, and states are counted down to −12 eV, or −17 for Te 5s. A shell may have gaps between its marks, so its centre is a mean and needn't be a level. Weight in a distant band can pull a mark far out, and the centre too.", "The shares of the highest filled and the lowest empty state are means over any states that are degenerate with them. Those within 0.3 eV can differ, since a flatter band nearby can outweigh that state.", "The rest of the states lies in shells that aren't named, such as most elements' outer s, or in no orbital, as between the atoms. Most metals' empty p shells aren't projected on, so their neighbours' counts and shares take in part of that weight.", "The d shell of Nd is wide enough to take in part of the neighbours' states, so its weight in the filled states can be too high.", "These states are calculated without spin–orbit coupling, which would split Te 5p.", "The remaining notes are on the crystal's structure and ground state.", "Nd is calculated as trivalent, with its 4f electrons held in the core, so their moment and levels are left out. Its PAW file is pslibrary's, regenerated with an added f projector that was set by agreement with VASP.", "r²SCAN puts Cu's and Ag's filled d levels too high, so such a compound's gap is typically 0.6 to 1.1 eV too narrow, and can close.", "With spin–orbit coupling a gap in r²SCAN is usually too narrow, so it needn't be nearer the real one than the gap without.", "The ground state's values with spin–orbit coupling are our DFT code's without it, plus the changes that VASP finds in r²SCAN, since our DFT code can't add it with our PAW files that hold 4f electrons in the core."], "caution": "The crystal's structure or ground state is in some doubt; see the notes after the results.", "structure": {"origin_choice": 2, "cell": {"a": 4.111, "c": 9.396}, "sites": [["Nd", "2c", 0.25, 0.25, 0.3771], ["Cu", "2a", 0.75, 0.25, 0], ["O", "2b", 0.75, 0.25, 0.5], ["Te", "2c", 0.25, 0.25, 0.8223]], "relaxed_in": "r²SCAN", "starting_structure": "a calculated one from the Materials Project"}, "values": {"filled_shells": {"Nd 5d": {"electrons_per_atom": 1.4, "centre_eV": -4.48, "lower_mark_eV": -6.4, "upper_mark_eV": -2.0}, "Cu 3d": {"electrons_per_atom": 9.9, "centre_eV": -2.45, "lower_mark_eV": -3.8, "upper_mark_eV": -1.2}, "O 2p": {"electrons_per_atom": 4.8, "centre_eV": -4.21, "lower_mark_eV": -5.2, "upper_mark_eV": -3.2}, "Te 5s": {"electrons_per_atom": 1.7, "centre_eV": -11.85, "lower_mark_eV": -12.3, "upper_mark_eV": -9.0}, "Te 5p": {"electrons_per_atom": 4.8, "centre_eV": -3.38, "lower_mark_eV": -5.5, "upper_mark_eV": -0.8}}, "shares_within_0.3_eV_of_the_valence_band_top_percent": {"Te 5p": 57, "Cu 3d": 31, "Nd 5d": 6, "O 2p": 3, "the rest": 2}, "shares_within_0.3_eV_of_the_conduction_band_bottom_percent": {"Nd 5d": 64, "O 2p": 4, "Cu 3d": 4, "Te 5s": 3, "Te 5p": 2, "the rest": 24}, "shares_of_the_highest_filled_state_percent": {"Te 5p": 60, "Cu 3d": 30, "Nd 5d": 5, "O 2p": 4, "the rest": 1}, "shares_of_the_lowest_empty_state_percent": {"Nd 5d": 65, "Cu 3d": 4, "O 2p": 4, "Te 5s": 3, "the rest": 24}}, "ground_state": {"method": "r²SCAN", "program": "our DFT code", "energy_above_hull_meV_per_atom": 23, "magnetic_order_without_4f_moments": "none"}, "notes_on_the_results": {"notes": ["The remaining notes are on the crystal's structure and ground state.", "The ground state's band edges weren't searched for again with spin–orbit coupling, so its gap with that may be too wide."]}, "run_times": {"this_property": ["Our DFT code, r²SCAN single point with density of states (8 atoms, 108 k-points, 1,176-point k-mesh for the density of states): 11 s on 16 vCPUs (AMD EPYC)."]}}